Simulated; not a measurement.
{"formula": "AgAlSiO4", "space_group": "I-4", "property": "large polarons", "method": {"name": "r²SCAN, by Fröhlich's model and Feynman's solution of it, from the band masses, the Born charges and the vibrations at Γ", "program": "dft", "known_error": "In our tests on six simple semiconductors and halides, the electrons' coupling lay within 20% of the value that follows from measurements in five (listed by Devreese, arXiv:cond-mat/0004497) and was half of it in CuCl (whose measured phonon we took from memory), and holes, edges of d or f bands and compounds of Pb, Bi or Po weren't tested."}, "notes": ["Masses are in electron masses, at the polar phonons' energy from each band edge, and α is the Fröhlich coupling. The model leaves out short-range forces, which can trap a carrier whatever its α.", "Here k is in the reciprocal vectors of the cell that is given.", "The remaining notes are on the crystal's structure and ground state.", "r²SCAN puts Cu's and Ag's filled d levels too high, so such a compound's gap is typically 0.8 to 1.5 eV too narrow, and can close."], "values": {"electron_frohlich_coupling": 2.23, "electron_polaron_binding_meV": 127, "electron_polaron_mass_m_e": 0.72, "hole_frohlich_coupling": 8.06, "hole_polaron_binding_meV": null, "hole_polaron_mass_m_e": null, "mean_longitudinal_polar_phonon_meV": 55}, "structure": {"cell": {"a": 4.991, "c": 7.614}, "sites": [["Ag", "2a", 0, 0, 0], ["Al", "2b", 0, 0, 0.5], ["Si", "2c", 0, 0.5, 0.25], ["O", "8g", 0.1246, 0.2633, 0.3716]], "relaxed_in": "r²SCAN", "starting_structure": "a calculated one from the Alexandria database"}, "ground_state": {"method": "r²SCAN", "program": "dft", "energy_above_hull_meV_per_atom": 30, "magnetic_order": "none"}, "notes_on_the_results": {"notes": ["ε∞ is 2.83 and ε₀ is 6.13, and 1/ε∞ − 1/ε₀, as a mean over directions, is 0.189. The longitudinal polar modes that screen most lie between 14 and 132 meV. One mean stands for them only roughly.", "Electrons, at Γ: the conductivity mass is 0.47, and α uses ⟨√m⟩² = 0.47. Summed over the polar modes, α is 2.23, and with a mean phonon of 55 meV the length √(ħ/2mω) is 12.1 Å. The polaron is bound by 127 meV, and its mass is 0.72.", "Holes, at a point near k = (0.1, 0.68, 0): the conductivity mass is 5.3, and α uses ⟨√m⟩² = 5.9. Summed over the polar modes, α is 8.06, and with a mean phonon of 55 meV the length √(ħ/2mω) is 3.4 Å. The polaron is bound by 538 meV, and its mass is 260. By direction and band, the masses run from about 3.5 to 12 or more, so one mass stands for them only roughly. The polaron's binding and mass count as no value, since so strongly coupled a carrier may well trap itself and hop, which a large polaron's model doesn't describe. At 0.49 Å⁻¹ from this edge the band is still within 0.02 eV of it, where even the heaviest fitted mass would put it 0.08 eV away. So the band is flatter along that way than the model takes it to be, or has another valley there, and these carriers' values are rough."]}, "run_times": {"this_property": ["r²SCAN DFPT Γ-point phonons, permittivity and Born charges with their ground state (7 atoms, 5×5×5 k-mesh, further k-points of its own for the field's response): 13 s on 16 vCPUs (Intel Xeon).", "r²SCAN single point with band energies, 5 runs (7 atoms, 5×5×5 k-mesh): from 5 s (bands at 1 k-point) to 14 s (bands at 197 k-points) on 4 vCPUs (Intel Xeon), summing to 41 s.", "Together these used 6.2 vCPU-minutes."]}}